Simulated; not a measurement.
{"formula": "Nb2WGa2", "space_group": "P4/mbm", "property": "optical response and colour of a metal", "method": {"name": "r²SCAN", "program": "dft", "known_error": "In our tests on 21 metals, its reflectance near 633 nm missed the measured one by 4 percentage points in the median, but by 19 to 28 in copper, TiN and AuAl₂, and in an earlier test by 38 in VN."}, "notes": ["The spectrum is that of independent particles, without local fields or spin–orbit coupling. The free electrons' damping isn't calculated, but taken as 0.1 eV. The transitions between bands are smeared by 0.1 eV, and their lifetimes, which would smooth peaks and dips, are left out.", "A reflectance is a flat surface's at normal incidence, and the colour is that of its mirror reflection in daylight. They and ε are means over polarisations. The film is free-standing and has that mean ε, and the sunlight is AM1.5G. The sphere is far smaller than the wavelength, and a value for a range is a mean over photon energy.", "The lowest plasmon is taken as the first energy at which ε₁ rises through zero with an ε₂ under 2, or under 5 if that zero is sharp. The strongest peak of energy loss can lie far higher. Over 8 eV ε₁ often grazes zero, so the plasmon can be many eV wide, and another zero could have counted. Its energy hasn't been tested against measurement."], "structure": {"cell": {"a": 6.761, "c": 3.516}, "sites": [["Nb", "4g", 0.1753, 0.6753, 0], ["W", "2b", 0, 0, 0.5], ["Ga", "4h", 0.3726, 0.8726, 0.5]], "relaxed_in": "r²SCAN", "starting_structure": "a calculated one from the Alexandria database"}, "values": {"unscreened_plasma_energy_of_free_electrons_eV": 2.77, "least_unscreened_plasma_energy_over_polarisations_eV": 2.46, "polarisation_of_plasmon_and_onset": "across c", "lowest_plasmon_eV": 19.75, "interband_onset_eV": null, "reflectance_percent": {"450 nm": 48, "550 nm": 51, "633 nm": 49, "650 nm": 49}, "permittivity_at_633_nm": {"ε1": 6.4, "ε2": 19}, "interband_ε2": {"0.5 eV": 76, "0.75 eV": 52, "1 eV": 38, "1.25 eV": 33, "1.5 eV": 24, "2 eV": 19, "3 eV": 18, "5 eV": 10}, "colour_CIELAB": {"L*": 76, "a*": -1, "b*": 2, "C*": 2}, "sunlight_absorbed_by_an_opaque_piece_percent": 44, "daylight_through_a_10_nm_film_percent": 22, "width_of_hyperbolic_range_eV": 0.0, "absorption_of_a_small_sphere_in_water_um2_per_um3": {"400 to 700 nm": 11, "700 to 1350 nm": 5.1}, "mean_interband_ε2_from_800_to_2500_nm": 42}, "ground_state": {"method": "r²SCAN", "program": "dft", "energy_above_hull_meV_per_atom": 50, "magnetic_order": "none"}, "notes_on_the_results": {"notes": ["The free electrons' plasma energy is 2.77 eV (2.9 across c and 2.5 along c). The plasmon is given for light polarised across c, where the crystal conducts best. That polarisation's ε₁ first rises through zero at 1.41 eV, but with an ε₂ of 27 that is too damped to count as a plasmon. The lowest zero that is sharp, or has little loss, is the plasmon at 19.75 eV.", "For light polarised across c, the ε₂ of the transitions between bands is already over 1 at 0.3 eV, the lowest energy that is looked at, so no onset is given. A clear window, in which it stays under 1 just above the plasmon, is looked for only where the plasmon lies under 5 eV.", "At 633 nm, depending on the polarisation, it reflects 50% across c and 47% along c, a contrast of 3 points.", "The absorption of a small sphere of it in water has no strong, clear peak between 0.5 and 5 eV, but rises to 52 μm² per μm³ by 5 eV. The sphere's plasmon needs ε₁ near −3.5 and a small ε₂.", "From 6.47 eV to 8 eV, the highest that is looked at, ε₁ is negative for one polarisation and positive for another, and that is the widest of several such stretches. But to count as hyperbolic it has to be larger in size than ε₂ in both, and no such range is 0.05 eV wide. Within that stretch it comes nearest at 6.88 eV, where ε is 2.5 + 6.1i across c and −2.2 + 7.4i along c."]}, "run_times": {"this_property": ["r²SCAN single point with independent-particle optics (10 atoms, 384 k-points, 96-point k-mesh for the optics, 148 bands, k·p interpolation between the k-points): 52 s on 4 vCPUs (AMD EPYC)."]}}